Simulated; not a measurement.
{"formula": "Sr2CrO4", "space_group": "P2_1/c", "property": "Bader charges", "method": {"name": "r²SCAN+U (U = 1 eV on Cr), with Bader's analysis of the density", "program": "our DFT code", "known_error": "In our tests on over 100 crystals, our DFT code's and VASP's mean charges of an element differed by 0.01 e in the median, and by about 0.3 e at most, in perchlorates, where our DFT code's match a calculation with all the electrons."}, "notes": ["Sites are numbered by element in the order of the structure's list, and are given only where an element's atoms differ by 0.05 e or more.", "A Bader charge is not an oxidation state: in a salt it's usually smaller, and in an alloy it also counts how the atoms share the space.", "Our own script averages the atoms' charges, and gives any maximum of the density on a bond between two like atoms of a non-metal or metalloid to those atoms.", "The remaining notes are on the crystal's structure and ground state.", "In our tests on oxides, the gap in r²SCAN with a U missed measured ones by 0.5 eV on average, and was about as often too wide as too narrow.", "r²SCAN+U can choose the wrong magnetic order, or give one to a crystal that really has none."], "caution": "The crystal's structure or ground state is in some doubt; see the notes after the results.", "values": {"mean_charges_e": {"Sr": 1.62, "Cr": 1.91, "O": -1.29}, "charges_of_unlike_sites_e": {"O1": -1.3, "O2": -1.31, "O3": -1.24, "O4": -1.29}, "mean_basin_volumes_Å3": {"Sr": 16.8, "Cr": 8.3, "O": 15.7}}, "structure": {"cell": {"a": 5.847, "b": 7.237, "c": 11.017, "beta": 116.19}, "sites": [["Sr", "4e", 0.0166, 0.0035, 0.3004], ["Sr", "4e", 0.2937, 0.6498, 0.5669], ["Cr", "4e", 0.3524, 0.2144, 0.5837], ["O", "4e", 0.1445, 0.167, 0.1373], ["O", "4e", 0.2666, 0.1688, 0.9257], ["O", "4e", 0.2706, 0.5175, 0.0609], ["O", "4e", 0.3221, 0.7499, 0.3076]], "relaxed_in": "r²SCAN+U (U = 1 eV on Cr)", "starting_structure": "a guess, made by putting other elements into a known structure and scaling its cell"}, "ground_state": {"method": "r²SCAN+U", "program": "our DFT code", "energy_above_hull_meV_per_atom": 5, "magnetic_order": "antiferromagnetic"}, "notes_on_the_results": {"notes": ["The remaining notes are on the crystal's structure and ground state.", "The crystal's relaxation moved far from the starting structure.", "The crystal lies 5 meV per atom above another structure of this formula, a measured one (COD 1539958) in space group Pna2_1."]}, "run_times": {"this_property": ["Our DFT code, r²SCAN+U single point with Bader charges (28 atoms, 90 k-points, spin-polarised): 2.4 min on 16 vCPUs (Intel Xeon)."]}}